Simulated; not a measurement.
{"material": "I4₁/amd Sn(101) on Fd-3m LuIr₂(110)", "family": "joints between two conductors", "design": {"substrate": "LuIr2", "film": "Sn", "fit": 1}, "method": "One abrupt interface between two stoichiometric slabs in vacuum, at 0 K, with the film strained to the substrate. Indices are on the axes of each space group's standard setting. Each crystal was relaxed beforehand in r²SCAN+rVV10 in VASP. The learned potential PET-MAD ranked its faces and endings, and with D3 chose the arrangement, and but for magnetic metals and some other magnets set the film's thinning and inner displacements and each slab's far face, which DFT holds as they are. r²SCAN+rVV10 in our DFT code (PAW, 480 eV, dipole correction) relaxed up to 6 Å on each side of the interface, and the same atoms of each slab alone, for up to three pairs of endings. The values are those of the pair with the highest work of separation less the cost of its two cuts, which is the potential's less what the bare slabs gain in DFT.", "check_against_measurements": {"summary": "The works were compared with published values for 30 pairs. The 6 pairs of solid elements, whose values rest on estimated surface energies, were 0.27 J/m² off (root mean square), but the 24 of a metal on a carbide, nitride or boride, mostly measured as liquid drops and then raised by 28% (the median by which the solid metals' calculated surface energies exceed their liquids' measured surface tensions), were 1.3 J/m² too high on average, and their differences hardly beat predicting none (1.15 against 1.26 J/m²). The work functions of 41 faces, nearly all of elements, were 0.31 eV off, and 0.11 eV too low on average. Works between other compounds, and the distance, are unchecked. About a fifth of the library was added after this comparison: most of its magnets, ordered alloys and semimetals, every crystal of over 24 atoms, and those with Pr, Nd or a noble gas.", "properties": {"work of separation": {"bar": "missed, with an error in a change of 1.18 J/m², against a bar of 0.45 and 1.44 for predicting no change", "least_change_taken_as_resolved": "1.45 J/m²"}, "contact potential": {"bar": "missed, with an error in a change of 0.41 eV, against a bar of 0.30 and 0.82 for predicting no change", "least_change_taken_as_resolved": "0.45 eV"}}}, "known_limit": "Where our DFT code holds a lanthanide's 4f shell in the core, it uses pslibrary's PAW files with an added f projector. That projector was set by agreement with VASP, so a repeat in VASP isn't wholly independent.", "warnings": ["The 4f electrons of Lu are held in the core, as for a trivalent atom, by pslibrary's PAW files with an added f projector that was set by agreement with VASP.", "Nothing tests how far the two crystals would react in time, or whether this interface could be grown. Other faces, endings or oxygen contents can give very different values."], "caution": "Some of these results are doubtful; see the notes after them.", "substrate": {"formula": "LuIr2", "space_group": "Fd-3m", "lattice_lengths_A": [7.431, 7.431, 7.431], "face": "(110)", "cells_in_the_ending": 1, "outer_planes_before_relaxing": "Ir₂, Lu₂Ir₂ at 1.3 Å, Ir₂ at 2.6 Å", "on_the_relaxed_bare_face": "each element's outermost atom lies at a depth of 0.0 Å for Ir and 1.0 Å for Lu", "bare_work_function_eV": 4.75}, "film": {"formula": "Sn", "space_group": "I4_1/amd", "lattice_lengths_A": [5.836, 5.836, 3.185], "face": "(101)", "cells_in_the_ending": 1, "outer_planes_before_relaxing": "Sn, Sn at 0.7 Å, Sn at 2.8 Å", "note": "The lattice lengths are the unstrained crystal's, and the bare levels the strained film's.", "bare_work_function_eV": 4.37}, "fit": "4 cells of Sn(101) on 2 of LuIr₂(110), with [13-1] along [1-1-2], in 78.1 Å² and 100 atoms; the film is strained by +3.5% and −2.8% in the plane and +0.2% along its normal", "values": {"work_of_separation_J_per_m2": 3.29, "shortest_distance_across_A": 2.63, "contact_potential_eV": -0.38}, "standard_errors": {}, "definitions": {"work_of_separation_J_per_m2": "The energy to part the interface into two relaxed slabs, with the film still strained.", "shortest_distance_across_A": "The shortest distance between an atom of the substrate and one of the film.", "contact_potential_eV": "The film's work function less the substrate's, on the bare faces that join."}, "search": ["the learned potential PET-MAD, with D3's dispersion, relaxed 32 placings of 3 pairs of endings, and has a work of separation of 3.47 J/m² for this one", "LuIr₂ ends, before relaxing and in one cell of its face, in Ir₂, Lu₂Ir₂ at 1.3 Å, Ir₂ at 2.6 Å", "Sn ends, before relaxing and in one cell of its face, in Sn, Sn at 0.7 Å, Sn at 2.8 Å"], "other_endings": ["in the same DFT with LuIr₂ ending in Ir, Lu₂Ir₂ at 1.3 Å, Ir₂ at 2.6 Å (the cut goes through a plane of Ir₂, and leaves it partly filled, with Ir), which ranks 0.42 J/m² behind: contact potential −0.03 eV and work of separation 2.78 J/m², with a bare work function of 4.41 eV for LuIr₂ and Sn–Ir nearest across (its joined cell's furthest atom, of Sn, moved 2.10 Å; less sure, for a rearranged joined cell and a rearranged bare slab)", "in the same DFT with LuIr₂ ending in Lu₂Ir₂, Ir₂ at 1.3 Å, Lu₂Ir₂ at 2.6 Å, which ranks 0.99 J/m² behind: contact potential +0.41 eV and work of separation 2.26 J/m², with a bare work function of 3.96 eV for LuIr₂ and Sn–Ir nearest across (its joined cell's furthest atom, of Sn, moved 1.81 Å; less sure, for a rearranged joined cell and a rearranged bare slab)"], "bonding": "shortest distance across 2.63 Å (Sn–Ir, the film's atom first); contacts within 1.17 times their covalent radii and 0.7 Å of both atoms' shortest: Sn–Ir 26.9 per nm² at 2.63–2.99 Å, Sn–Lu 5.1 per nm² at 3.11–3.16 Å", "structure": {"cell_A": [[5.254, 7.431, 0.0], [-5.254, 7.431, 0.0], [0.0, 0.0, 38.4]], "symbols": "Lu Lu Ir Ir Ir Ir Lu Lu Ir Ir Ir Ir Lu Lu Ir Ir Ir Ir Lu Lu Ir Ir Ir Ir Lu Lu Ir Ir Ir Ir Lu Lu Ir Ir Ir Ir Lu Lu Ir Ir Ir Ir Lu Lu Ir Ir Ir Ir Lu Lu Ir Ir Ir Ir Lu Lu Ir Ir Ir Ir Sn Sn Sn Sn Sn Sn Sn Sn Sn Sn Sn Sn Sn Sn Sn Sn Sn Sn Sn Sn Sn Sn Sn Sn Sn Sn Sn Sn Sn Sn Sn Sn Sn Sn Sn Sn Sn Sn Sn Sn", "substrate_atoms": 60, "positions_from_the_learned_potential_A": [[0.01, 1.98, 6.8], [-2.62, 7.3, 6.8], [-1.31, 12.07, 6.89], [1.32, 4.64, 6.89], [-2.62, 10.12, 7.82], [-0.0, 6.6, 7.82], [2.63, 5.55, 9.34], [0.0, 3.73, 9.34], [-3.94, 8.36, 9.3], [-1.31, 8.36, 9.3], [0.0, 6.5, 10.54], [-2.63, 10.22, 10.54], [-0.0, 1.86, 11.87], [-2.63, 7.43, 11.87], [-1.31, 12.07, 11.87], [1.31, 4.64, 11.87], [-2.62, 10.22, 13.17], [0.0, 6.5, 13.16], [2.62, 5.57, 14.47], [-0.01, 3.71, 14.47], [-3.95, 8.37, 14.44], [-1.32, 8.36, 14.46], [-0.04, 6.52, 15.8], [-2.65, 10.11, 15.86], [0.07, 2.01, 17.19], [-2.69, 7.27, 17.23], [-1.32, 12.1, 16.87], [1.31, 4.65, 16.97], [-2.43, 10.24, 18.49], [0.08, 6.6, 18.46], [0.01, 9.41, 6.8], [2.63, 7.3, 6.8], [-1.31, 4.64, 6.89], [1.32, 12.07, 6.89], [2.63, 10.12, 7.82], [-0.0, 14.03, 7.82], [-2.62, 5.55, 9.34], [0.0, 11.17, 9.34], [1.32, 8.36, 9.3], [3.95, 8.36, 9.3], [0.0, 13.93, 10.54], [2.63, 10.22, 10.54], [0.0, 9.29, 11.87], [2.63, 7.43, 11.87], [-1.31, 4.64, 11.87], [1.31, 12.07, 11.87], [2.62, 10.22, 13.17], [-0.0, 13.93, 13.17], [-2.64, 5.58, 14.49], [0.0, 11.15, 14.48], [1.31, 8.36, 14.46], [3.94, 8.36, 14.46], [0.05, 14.05, 15.86], [2.65, 10.18, 15.82], [-0.03, 9.24, 17.07], [2.66, 7.48, 17.06], [-1.31, 4.63, 17.02], [1.31, 12.07, 16.99], [2.51, 10.1, 18.51], [-0.17, 13.92, 18.5], [-1.47, 11.71, 31.6], [2.36, 10.65, 30.8], [-0.03, 11.3, 28.94], [-1.53, 2.81, 28.05], [1.46, 10.8, 26.12], [-1.35, 11.61, 25.26], [2.86, 10.36, 23.45], [0.23, 11.13, 22.43], [4.24, 8.53, 19.94], [0.09, 11.3, 19.42], [-0.16, 2.43, 31.6], [-1.59, 8.8, 30.8], [1.29, 2.01, 28.94], [-0.21, 8.39, 28.05], [-2.48, 8.94, 26.12], [-0.03, 2.32, 25.26], [-0.72, 8.37, 22.9], [-3.52, 9.09, 22.99], [1.29, 8.32, 20.09], [-1.62, 8.23, 19.97], [1.16, 8.0, 31.6], [-0.27, 14.37, 30.8], [2.6, 7.58, 28.94], [-4.15, 6.53, 28.05], [4.09, 7.09, 26.12], [1.28, 7.9, 25.26], [0.31, 13.95, 23.37], [2.93, 7.57, 22.49], [-3.83, 6.44, 20.6], [2.55, 5.43, 19.38], [-2.78, 6.14, 31.6], [1.04, 5.08, 30.8], [-1.34, 5.72, 28.94], [2.41, 4.67, 28.05], [0.14, 5.23, 26.12], [-2.66, 6.04, 25.26], [1.83, 4.83, 23.06], [-1.02, 5.39, 22.66], [1.15, 3.01, 20.52], [-1.35, 4.65, 19.73]], "relaxed_positions_A": [[0.01, 1.98, 6.8], [-2.62, 7.3, 6.8], [-1.31, 12.07, 6.89], [1.32, 4.64, 6.89], [-2.62, 10.12, 7.82], [-0.0, 6.6, 7.82], [2.63, 5.55, 9.34], [0.0, 3.73, 9.34], [-3.94, 8.36, 9.3], [-1.31, 8.36, 9.3], [0.0, 6.5, 10.54], [-2.63, 10.22, 10.54], [0.0, 1.86, 11.87], [-2.63, 7.43, 11.87], [-1.31, 12.07, 11.87], [1.31, 4.64, 11.87], [-2.62, 10.23, 13.16], [0.0, 6.5, 13.16], [2.62, 5.56, 14.52], [-0.01, 3.71, 14.48], [-3.96, 8.37, 14.45], [-1.34, 8.36, 14.49], [-0.07, 6.43, 15.73], [-2.7, 10.18, 15.78], [0.07, 2.04, 17.2], [-2.72, 7.24, 17.19], [-1.33, 12.09, 16.94], [1.3, 4.7, 17.04], [-2.47, 10.2, 18.44], [0.03, 6.65, 18.44], [0.01, 9.41, 6.8], [2.63, 7.3, 6.8], [-1.31, 4.64, 6.89], [1.32, 12.07, 6.89], [2.63, 10.12, 7.82], [-0.0, 14.03, 7.82], [-2.62, 5.55, 9.34], [0.0, 11.17, 9.34], [1.32, 8.36, 9.3], [3.95, 8.36, 9.3], [0.0, 13.93, 10.54], [2.63, 10.22, 10.54], [0.0, 9.29, 11.87], [2.63, 7.43, 11.87], [-1.31, 4.64, 11.87], [1.31, 12.07, 11.87], [2.61, 10.21, 13.17], [-0.01, 13.91, 13.17], [-2.65, 5.56, 14.49], [-0.01, 11.15, 14.52], [1.3, 8.36, 14.53], [3.94, 8.35, 14.49], [0.06, 13.96, 15.78], [2.66, 10.26, 15.75], [-0.06, 9.22, 17.06], [2.66, 7.47, 17.05], [-1.33, 4.63, 17.12], [1.27, 11.99, 17.05], [2.52, 10.03, 18.48], [-0.17, 13.92, 18.46], [-1.26, 11.82, 31.66], [2.56, 10.76, 30.85], [0.18, 11.4, 29.0], [-1.32, 2.92, 28.11], [1.66, 10.9, 26.18], [-1.14, 11.72, 25.31], [2.99, 10.46, 23.51], [0.33, 11.28, 22.54], [4.24, 8.49, 19.95], [0.07, 11.27, 19.45], [0.05, 2.53, 31.66], [-1.38, 8.9, 30.85], [1.49, 2.11, 29.0], [-0.01, 8.49, 28.11], [-2.28, 9.05, 26.18], [0.17, 2.43, 25.31], [-0.48, 8.44, 22.81], [-3.29, 9.31, 23.02], [1.26, 8.31, 20.14], [-1.68, 8.2, 19.95], [1.36, 8.1, 31.66], [-0.07, 14.47, 30.85], [2.81, 7.68, 29.0], [-3.95, 6.63, 28.11], [4.29, 7.19, 26.18], [1.49, 8.0, 25.31], [0.53, 14.17, 23.41], [3.09, 7.66, 22.56], [-3.84, 6.37, 20.6], [2.5, 5.41, 19.43], [-2.58, 6.24, 31.66], [1.25, 5.18, 30.85], [-1.13, 5.83, 29.0], [2.62, 4.77, 28.11], [0.35, 5.33, 26.18], [-2.45, 6.14, 25.31], [2.0, 4.94, 23.22], [-0.82, 5.47, 22.75], [1.1, 2.96, 20.49], [-1.39, 4.65, 19.8]], "largest_force_eV_per_A": 0.054}, "notes_on_the_results": {"warnings": ["The joined cell has rearranged, moving an atom of Sn in Sn by 2.7 Å, and another search could end elsewhere.", "Alone, the slab of Sn has rearranged, moving an atom of Sn by 2.0 Å, much as in the joined cell. Its bare levels are that slab's, and the work is measured against it."]}, "run_times": ["structure search with the learned potential PET-MAD and D3 (100 atoms): 274 s on 16 vCPUs (AMD EPYC).", "r²SCAN+rVV10 relaxation of a slab in our DFT code, 7 runs (60 to 100 atoms): 162 to 1,984 s each on 16 vCPUs (AMD EPYC, Intel Xeon).", "r²SCAN+rVV10 single point of a slab in our DFT code, 6 runs (60 to 100 atoms): 157 to 1,370 s each on 16 vCPUs (AMD EPYC, Intel Xeon).", "r²SCAN+rVV10 relaxation of a slab in our DFT code (40 atoms): 42 s on 16 vCPUs (AMD EPYC).", "r²SCAN+rVV10 single point of a slab in our DFT code (40 atoms): 36 s on 16 vCPUs (AMD EPYC)."]}